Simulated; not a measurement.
{"formula": "TbPdSb2", "space_group": "P4/nmm", "property": "Mössbauer parameters", "of": {"nucleus": "121Sb"}, "method": {"name": "r²SCAN", "program": "our DFT code", "known_error": "In our tests its isomer shifts missed 16 measured ones by 0.5 mm/s on average, and its quadrupole couplings missed 83 measured ones of various elements, three of them Sb's, by 10% in the median."}, "notes": ["The parameters are for atoms at rest. Velocities are for the γ ray of 37.13 keV. The coupling is eQVzz, for the ground level's tabulated quadrupole moment Q of −543 mb (Stone, IAEA, INDC(NDS)-0833, 2021). A site's number counts its element's sites in the structure's order.", "The isomer shift is against InSb, from the density at the nucleus by a straight line that is fitted to the measured shifts of 16 sites. In our tests that line put InSb itself at +0.47 mm/s, and not at zero. How well it ranks similar crystals hasn't been tested. Any hyperfine field from the 4f moments of Tb is left out.", "Spin–orbit coupling is left out, which can move the gradients at and beside Sb. In our tests it moved some heavy elements' by next to nothing, and Bi's in Bi₂Se₃ by over half.", "The remaining notes are on the crystal's structure and ground state.", "Tb is calculated as trivalent, with its 4f electrons held in the core, so their moment and levels are left out. Its PAW file is pslibrary's, regenerated with an added f projector that was set by agreement with VASP.", "The ground state's values with spin–orbit coupling are our DFT code's without it, plus the changes that VASP finds in r²SCAN, since our DFT code can't add it with our PAW files that hold 4f electrons in the core."], "values": {"sites": {"Sb1": {"isomer_shift_mm_per_s": -1.39, "quadrupole_coupling_mm_per_s": 13.84, "Vzz_1e21_V_per_m2": -31.6, "asymmetry": 0, "Vzz_axis": "along c"}, "Sb2": {"isomer_shift_mm_per_s": 0.97, "quadrupole_coupling_mm_per_s": -5.08, "Vzz_1e21_V_per_m2": 11.6, "asymmetry": 0, "Vzz_axis": "along c"}}, "mean_isomer_shift_mm_per_s": -0.21}, "structure": {"origin_choice": 2, "cell": {"a": 4.423, "c": 9.61}, "sites": [["Tb", "2c", 0.25, 0.25, 0.2481], ["Pd", "2a", 0.75, 0.25, 0], ["Sb", "2b", 0.75, 0.25, 0.5], ["Sb", "2c", 0.25, 0.25, 0.8401]], "relaxed_in": "r²SCAN", "starting_structure": "a calculated one from the Materials Project"}, "ground_state": {"method": "r²SCAN", "program": "our DFT code", "energy_above_hull_meV_per_atom": 65, "magnetic_order_without_4f_moments": "none"}, "notes_on_the_results": {"notes": ["By Löwdin's projections, Sb1's valence shell holds 1.69 s and 3.39 p electrons, of which the p orbital along the axis of Vzz holds 1.35 electrons, and the two across it 1.02 each on average; Sb2's valence shell holds 1.56 s and 3.59 p electrons, of which the p orbital along the axis of Vzz holds 1.13 electrons, and the two across it 1.23 each on average. These counts move charge from anions to cations, so they compare only between sites with like neighbours, and to about 0.03 electron. In our tests such counts followed large changes of a gradient, but not always those of about 10%. In a few test crystals an s electron was worth about −19 mm/s of shift, and a p electron +1."]}, "run_times": {"this_property": ["Our DFT code, r²SCAN single point with electric field gradients (8 atoms, 2,028 k-points): 13 s on 16 vCPUs (AMD EPYC).", "Our DFT code, r²SCAN single point with electric field gradients (8 atoms, 968 k-points): 30 s on 4 vCPUs (AMD EPYC).", "Our DFT code, r²SCAN single point (8 atoms, 486 k-points): 33 s on 4 vCPUs (AMD EPYC).", "Together these used 7.7 vCPU-minutes."]}}